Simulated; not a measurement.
{"material": "amorphous B₀.₉Al₀.₁O₁.₅ on Si", "family": "amorphous insulators on silicon, germanium and other cubic channels", "design": {"channel": "Si", "host": "B", "guest": "Al", "share": 0.1, "nitrogen": 0}, "what": "one periodic stack of amorphous B₀.₉Al₀.₁O₁.₅ and Si(001), with two interfaces", "formula": "Al6B52O103Si88", "method": "A stack is periodic, with two abrupt interfaces on Si(001), and has no native oxide, interlayer, hydrogen or fixed charge. The insulator has just enough extra anions to take the electrons of the faces' cut bonds. The insulator was melted and quenched between the faces by the learned potential PET-MAD, with every mass set to 25 u, under restraints that keep the channel whole, its back bonds free of anions, the anions apart and the film unpolarised. Then r²SCAN relaxed it for up to about eight steps at one k-point, with the channel's inner planes held, and lined up the two sides by the potentials at their atoms. The insulator's edges are medians over 6 cells of the glass alone, which PET-MAD quenched and r²SCAN relaxed. They are from PBE0 with 1/ε∞ of exact exchange, in one snapshot of PET-MAD's zero-point and 300 K vibrations. The channel's edges are HSE06's at r²SCAN's lattice, with the valence edge raised as spin–orbit coupling raises r²SCAN's. The code is our DFT code, but for the channel's lattice and spin–orbit shift and the glass's ε∞, which are VASP's.", "check_against_measurements": {"summary": "This method failed its check, against internal photoemission from one group on 12 channels and photoemission from seven groups on silicon. Between channels, a change in the insulator's conduction edge over the channel's valence edge was 0.68 eV off (root mean square), where 0.5 was allowed and predicting no change gives 0.70. A change of insulator was 0.69 eV off for electrons, against 0.64, and 0.87 for holes, against 0.92. Without silica, both were about twice as far off as predicting no change. Against internal photoemission, the conduction edges of insulators other than silica lay 0.5 eV too low on silicon, on average, and 0.5 eV too high on germanium. Barriers for holes were 0.7 eV too high on average, and Al₂O₃'s and HfO₂'s on silicon 0.9 to 2.3 eV too high. Nine of the alloy channels weren't compared, SiGe among them. The channel's gap, which the barrier for electrons subtracts, is unchecked, as are the density, the permittivity and the bonds.", "properties": {}}, "caveats": ["The potential feels no long-range field, and it sets where the ions near the interface end up, and so the interface's dipole. Melting eight pairs again in r²SCAN moved their mean barriers by up to 0.7 eV, and the standard errors leave that out.", "A stack has a gap if r²SCAN gives it over 0.3 eV at its one k-point. The others are averaged in, and the mean is unsound if they are the majority.", "By our own rule, a cell is partly crystallised if its cations' strongest Bragg peak is over half a perfect crystal's. Glassy ones have 0.15 to 0.4 of it, and some lie between.", "The hybrid's gaps of these glasses can miss those of real films by about 2 eV either way. Silica's is 9.9 eV against a measured 8.9 (Afanas'ev and Stesmans, 2000)."], "this_stack": {"electron_barrier_ev": 3.366, "hole_barrier_ev": 5.549, "r2scan_gap_at_one_k_point_ev": 1.277}, "mean_of_all_stacks": {"electron_barrier_ev": 2.492, "hole_barrier_ev": 6.423, "percent_with_a_gap": 90.0}, "partly_crystallised": false, "strongest_bragg_peak_of_the_cations": 0.151, "mean_atom_of_the_channel_faces": {"bonds_to_insulator_anions": 2.0, "bonds_to_insulator_cations": 0.0, "bonds_along_the_face": 0.0, "share_with_under_four_bonds": 0.0}, "largest_force_left_ev_angstrom": 0.189, "quench_ps": 13.8, "structure_from_learned_potential": {"lattice_angstrom": [[10.88, 0.0, 0.0], [0.0, 10.88, 0.0], [0.0, 0.0, 33.253]], "sites_fractional": [["Si", 0.9769, 0.9866, 0.403], ["Si", 0.269, 0.2599, 0.4115], ["Si", 0.9888, 0.4763, 0.4101], ["Si", 0.2488, 0.7639, 0.3993], ["Si", 0.4665, 0.9573, 0.4121], ["Si", 0.7757, 0.2753, 0.4143], ["Si", 0.4613, 0.4806, 0.4127], ["Si", 0.7855, 0.771, 0.4113], ["Si", 0.1254, 0.3647, 0.3693], ["Si", 0.38, 0.1194, 0.3715], ["Si", 0.1169, 0.8817, 0.3619], ["Si", 0.3686, 0.6178, 0.3663], ["Si", 0.6226, 0.3793, 0.3748], ["Si", 0.8622, 0.1297, 0.3679], ["Si", 0.6244, 0.8662, 0.372], ["Si", 0.8819, 0.6236, 0.37], ["Si", 0.9973, 0.2461, 0.3275], ["Si", 0.253, 0.006, 0.3266], ["Si", 0.9974, 0.7457, 0.3256], ["Si", 0.2438, 0.4934, 0.3268], ["Si", 0.5038, 0.2499, 0.3304], ["Si", 0.7412, 0.9973, 0.3284], ["Si", 0.5011, 0.7455, 0.3281], ["Si", 0.7472, 0.5011, 0.3301], ["Si", 0.125, 0.125, 0.2863], ["Si", 0.375, 0.375, 0.2863], ["Si", 0.125, 0.625, 0.2863], ["Si", 0.375, 0.875, 0.2863], ["Si", 0.625, 0.125, 0.2863], ["Si", 0.875, 0.375, 0.2863], ["Si", 0.625, 0.625, 0.2863], ["Si", 0.875, 0.875, 0.2863], ["Si", 0.0, 0.0, 0.2454], ["Si", 0.25, 0.25, 0.2454], ["Si", 0.0, 0.5, 0.2454], ["Si", 0.25, 0.75, 0.2454], ["Si", 0.5, 0.0, 0.2454], ["Si", 0.75, 0.25, 0.2454], ["Si", 0.5, 0.5, 0.2454], ["Si", 0.75, 0.75, 0.2454], ["Si", 0.125, 0.375, 0.2045], ["Si", 0.375, 0.125, 0.2045], ["Si", 0.125, 0.875, 0.2045], ["Si", 0.375, 0.625, 0.2045], ["Si", 0.625, 0.375, 0.2045], ["Si", 0.875, 0.125, 0.2045], ["Si", 0.625, 0.875, 0.2045], ["Si", 0.875, 0.625, 0.2045], ["Si", 0.0, 0.25, 0.1636], ["Si", 0.25, 0.0, 0.1636], ["Si", 0.0, 0.75, 0.1636], ["Si", 0.25, 0.5, 0.1636], ["Si", 0.5, 0.25, 0.1636], ["Si", 0.75, 0.0, 0.1636], ["Si", 0.5, 0.75, 0.1636], ["Si", 0.75, 0.5, 0.1636], ["Si", 0.125, 0.125, 0.1227], ["Si", 0.375, 0.375, 0.1227], ["Si", 0.125, 0.625, 0.1227], ["Si", 0.375, 0.875, 0.1227], ["Si", 0.625, 0.125, 0.1227], ["Si", 0.875, 0.375, 0.1227], ["Si", 0.625, 0.625, 0.1227], ["Si", 0.875, 0.875, 0.1227], ["Si", 0.0027, 0.9984, 0.0826], ["Si", 0.2506, 0.2477, 0.0822], ["Si", 0.0063, 0.4956, 0.0826], ["Si", 0.2539, 0.7429, 0.0835], ["Si", 0.5051, 0.9987, 0.0808], ["Si", 0.7484, 0.247, 0.0802], ["Si", 0.5062, 0.4973, 0.0804], ["Si", 0.7468, 0.748, 0.0815], ["Si", 0.1301, 0.3715, 0.0401], ["Si", 0.3754, 0.1241, 0.0417], ["Si", 0.1286, 0.8672, 0.0449], ["Si", 0.3767, 0.6219, 0.0412], ["Si", 0.6264, 0.3709, 0.0365], ["Si", 0.878, 0.1191, 0.0408], ["Si", 0.6257, 0.8715, 0.0377], ["Si", 0.8745, 0.6157, 0.0444], ["Si", 0.9876, 0.26, 0.0014], ["Si", 0.2643, 0.9776, 0.005], ["Si", 0.988, 0.7542, 0.0069], ["Si", 0.275, 0.4771, 0.9997], ["Si", 0.4737, 0.2643, 0.9979], ["Si", 0.7863, 0.9669, 0.0003], ["Si", 0.4696, 0.7698, 0.9997], ["Si", 0.7863, 0.4718, 0.0001], ["O", 0.5007, 0.3075, 0.7991], ["O", 0.2205, 0.1922, 0.4528], ["O", 0.5057, 0.6933, 0.9588], ["O", 0.6404, 0.3138, 0.513], ["O", 0.4056, 0.6593, 0.5959], ["B", 0.095, 0.4897, 0.7304], ["O", 0.7247, 0.1252, 0.584], ["O", 0.2164, 0.7475, 0.9311], ["B", 0.0913, 0.0477, 0.6686], ["O", 0.0677, 0.1238, 0.6367], ["O", 0.7533, 0.7034, 0.4532], ["O", 0.1923, 0.9785, 0.5648], ["O", 0.6245, 0.6341, 0.9006], ["B", 0.7398, 0.0988, 0.6245], ["B", 0.2607, 0.1598, 0.7082], ["B", 0.393, 0.5483, 0.744], ["O", 0.5247, 0.2721, 0.7154], ["B", 0.3428, 0.2292, 0.542], ["O", 0.9028, 0.8078, 0.7108], ["B", 0.2982, 0.7492, 0.8996], ["O", 0.8114, 0.9401, 0.8084], ["O", 0.5048, 0.9748, 0.4582], ["B", 0.1603, 0.6554, 0.9519], ["O", 0.3024, 0.597, 0.7216], ["B", 0.5458, 0.1211, 0.9252], ["O", 0.2822, 0.6732, 0.8673], ["B", 0.1403, 0.099, 0.4624], ["O", 0.3679, 0.8783, 0.9889], ["O", 0.8159, 0.1845, 0.5215], ["O", 0.7689, 0.3004, 0.8816], ["O", 0.4911, 0.0647, 0.7716], ["B", 0.8995, 0.7165, 0.6246], ["B", 0.9597, 0.578, 0.8653], ["O", 0.4052, 0.7163, 0.4975], ["O", 0.6745, 0.6665, 0.581], ["O", 0.3541, 0.4751, 0.7776], ["O", 0.1244, 0.2933, 0.7977], ["O", 0.8299, 0.8913, 0.897], ["B", 0.4543, 0.2628, 0.6825], ["Al", 0.5374, 0.5931, 0.5789], ["O", 0.6057, 0.98, 0.8264], ["B", 0.7127, 0.1888, 0.8748], ["O", 0.7689, 0.1055, 0.8512], ["O", 0.2538, 0.204, 0.7477], ["O", 0.532, 0.6933, 0.6881], ["O", 0.2155, 0.6032, 0.4947], ["B", 0.0133, 0.8626, 0.7039], ["O", 0.0485, 0.68, 0.9691], ["B", 0.4977, 0.0021, 0.8061], ["B", 0.2041, 0.037, 0.8834], ["B", 0.4066, 0.9547, 0.9071], ["O", 0.6794, 0.8049, 0.9419], ["O", 0.8902, 0.6972, 0.5846], ["Al", 0.7767, 0.4243, 0.6845], ["B", 0.581, 0.8067, 0.6822], ["O", 0.3162, 0.04, 0.9018], ["O", 0.1643, 0.7028, 0.4345], ["O", 0.8809, 0.6795, 0.8864], ["O", 0.0377, 0.2027, 0.9589], ["B", 0.2787, 0.7032, 0.509], ["O", 0.0818, 0.5871, 0.88], ["O", 0.8517, 0.1148, 0.6424], ["O", 0.6931, 0.3742, 0.6423], ["O", 0.7351, 0.2177, 0.4569], ["O", 0.5134, 0.5449, 0.5262], ["O", 0.172, 0.0771, 0.6982], ["B", 0.1107, 0.1103, 0.9447], ["O", 0.8121, 0.7795, 0.6453], ["B", 0.311, 0.7073, 0.6162], ["O", 0.1425, 0.377, 0.7302], ["O", 0.1446, 0.032, 0.497], ["O", 0.0134, 0.9318, 0.7837], ["B", 0.4556, 0.0416, 0.5675], ["B", 0.1699, 0.2889, 0.7594], ["O", 0.3481, 0.1919, 0.6816], ["B", 0.5882, 0.5989, 0.7086], ["O", 0.7565, 0.0028, 0.953], ["O", 0.0252, 0.9408, 0.6719], ["O", 0.5146, 0.5477, 0.7392], ["O", 0.0608, 0.519, 0.4517], ["O", 0.8826, 0.3784, 0.424], ["O", 0.8813, 0.4752, 0.883], ["O", 0.034, 0.5509, 0.7587], ["O", 0.9283, 0.2483, 0.7742], ["O", 0.1154, 0.558, 0.692], ["O", 0.4908, 0.5544, 0.4551], ["O", 0.5138, 0.9982, 0.9229], ["B", 0.0034, 0.5689, 0.6663], ["O", 0.6979, 0.5547, 0.7011], ["B", 0.8034, 0.8085, 0.6856], ["B", 0.8264, 0.1589, 0.5615], ["Al", 0.5646, 0.2, 0.76], ["O", 0.1073, 0.0868, 0.9043], ["O", 0.8832, 0.8827, 0.4217], ["Al", 0.7694, 0.5726, 0.9087], ["O", 0.7174, 0.1962, 0.7722], ["O", 0.6027, 0.1741, 0.8936], ["O", 0.6334, 0.7971, 0.5041], ["O", 0.2199, 0.5468, 0.96], ["O", 0.1859, 0.9898, 0.8461], ["O", 0.3937, 0.9618, 0.8259], ["B", 0.9547, 0.133, 0.6192], ["B", 0.2378, 0.6105, 0.6869], ["O", 0.0523, 0.0671, 0.4354], ["O", 0.4771, 0.3236, 0.6467], ["O", 0.2327, 0.8949, 0.7837], ["O", 0.3918, 0.8324, 0.8993], ["B", 0.1453, 0.6069, 0.4604], ["O", 0.2269, 0.7892, 0.5314], ["B", 0.431, 0.3921, 0.789], ["O", 0.3731, 0.3711, 0.9846], ["O", 0.3683, 0.3442, 0.5303], ["B", 0.0465, 0.5761, 0.799], ["O", 0.9601, 0.313, 0.843], ["O", 0.8852, 0.3629, 0.9893], ["B", 0.1891, 0.0631, 0.5342], ["O", 0.9415, 0.1595, 0.5789], ["O", 0.5218, 0.1901, 0.9588], ["B", 0.5455, 0.9844, 0.6374], ["O", 0.9459, 0.5747, 0.8229], ["O", 0.1114, 0.8382, 0.7289], ["B", 0.7264, 0.0108, 0.8275], ["B", 0.7531, 0.8975, 0.9294], ["B", 0.7276, 0.24, 0.4981], ["O", 0.2433, 0.8052, 0.6029], ["O", 0.803, 0.6751, 0.5216], ["B", 0.4727, 0.6007, 0.4921], ["Al", 0.5213, 0.3744, 0.5393], ["B", 0.5999, 0.7099, 0.9317], ["O", 0.2717, 0.6551, 0.6522], ["O", 0.6496, 0.0484, 0.6473], ["O", 0.0037, 0.6712, 0.6438], ["O", 0.5117, 0.8846, 0.6597], ["O", 0.8073, 0.3191, 0.721], ["O", 0.1604, 0.6061, 0.8137], ["B", 0.7839, 0.6809, 0.5628], ["O", 0.9229, 0.4813, 0.6706], ["O", 0.2283, 0.1798, 0.5403], ["B", 0.1742, 0.6212, 0.8545], ["O", 0.445, 0.9495, 0.5406], ["O", 0.5522, 0.4301, 0.5899], ["O", 0.4437, 0.1636, 0.5563], ["B", 0.5787, 0.3726, 0.6285], ["O", 0.8921, 0.8609, 0.992], ["B", 0.272, 0.9506, 0.8181], ["B", 0.9306, 0.9057, 0.8127], ["B", 0.1193, 0.8875, 0.7666], ["B", 0.8131, 0.256, 0.7553], ["B", 0.2245, 0.8583, 0.5664], ["B", 0.9987, 0.2831, 0.8048], ["B", 0.8715, 0.355, 0.8672], ["Al", 0.4997, 0.8762, 0.4992], ["O", 0.1818, 0.0426, 0.9702], ["O", 0.4717, 0.0163, 0.6069], ["O", 0.3519, 0.8585, 0.4171], ["O", 0.3646, 0.3706, 0.4249], ["O", 0.6908, 0.8372, 0.7001], ["O", 0.964, 0.8311, 0.8447], ["B", 0.8897, 0.8028, 0.8761], ["O", 0.7589, 0.5385, 0.9585], ["B", 0.7294, 0.7278, 0.4934]]}, "structure_after_r2scan": {"lattice_angstrom": [[10.88, 0.0, 0.0], [0.0, 10.88, 0.0], [0.0, 0.0, 33.253]], "sites_fractional": [["Si", 0.9778, 0.991, 0.4024], ["Si", 0.2715, 0.2665, 0.4109], ["Si", 0.9878, 0.4796, 0.4087], ["Si", 0.2502, 0.7691, 0.3991], ["Si", 0.4693, 0.9612, 0.4106], ["Si", 0.7718, 0.2841, 0.4113], ["Si", 0.4604, 0.489, 0.4125], ["Si", 0.7893, 0.7745, 0.4058], ["Si", 0.1259, 0.3675, 0.3693], ["Si", 0.3818, 0.1244, 0.3716], ["Si", 0.1186, 0.8866, 0.3619], ["Si", 0.3666, 0.6215, 0.366], ["Si", 0.6199, 0.3874, 0.3736], ["Si", 0.8624, 0.1341, 0.3678], ["Si", 0.6244, 0.8696, 0.3704], ["Si", 0.8856, 0.6251, 0.3674], ["Si", 0.9987, 0.2476, 0.3272], ["Si", 0.2555, 0.0088, 0.3265], ["Si", 0.0017, 0.7496, 0.3248], ["Si", 0.2444, 0.4949, 0.3264], ["Si", 0.5048, 0.2526, 0.3296], ["Si", 0.744, 0.9998, 0.3278], ["Si", 0.5008, 0.7464, 0.3275], ["Si", 0.7484, 0.5027, 0.3286], ["Si", 0.125, 0.125, 0.2863], ["Si", 0.375, 0.375, 0.2863], ["Si", 0.125, 0.625, 0.2863], ["Si", 0.375, 0.875, 0.2863], ["Si", 0.625, 0.125, 0.2863], ["Si", 0.875, 0.375, 0.2863], ["Si", 0.625, 0.625, 0.2863], ["Si", 0.875, 0.875, 0.2863], ["Si", 0.0, 0.0, 0.2454], ["Si", 0.25, 0.25, 0.2454], ["Si", 0.0, 0.5, 0.2454], ["Si", 0.25, 0.75, 0.2454], ["Si", 0.5, 0.0, 0.2454], ["Si", 0.75, 0.25, 0.2454], ["Si", 0.5, 0.5, 0.2454], ["Si", 0.75, 0.75, 0.2454], ["Si", 0.125, 0.375, 0.2045], ["Si", 0.375, 0.125, 0.2045], ["Si", 0.125, 0.875, 0.2045], ["Si", 0.375, 0.625, 0.2045], ["Si", 0.625, 0.375, 0.2045], ["Si", 0.875, 0.125, 0.2045], ["Si", 0.625, 0.875, 0.2045], ["Si", 0.875, 0.625, 0.2045], ["Si", 0.0, 0.25, 0.1636], ["Si", 0.25, 0.0, 0.1636], ["Si", 0.0, 0.75, 0.1636], ["Si", 0.25, 0.5, 0.1636], ["Si", 0.5, 0.25, 0.1636], ["Si", 0.75, 0.0, 0.1636], ["Si", 0.5, 0.75, 0.1636], ["Si", 0.75, 0.5, 0.1636], ["Si", 0.125, 0.125, 0.1227], ["Si", 0.375, 0.375, 0.1227], ["Si", 0.125, 0.625, 0.1227], ["Si", 0.375, 0.875, 0.1227], ["Si", 0.625, 0.125, 0.1227], ["Si", 0.875, 0.375, 0.1227], ["Si", 0.625, 0.625, 0.1227], ["Si", 0.875, 0.875, 0.1227], ["Si", 0.0005, 0.0013, 0.0827], ["Si", 0.2488, 0.25, 0.0824], ["Si", 0.0047, 0.4983, 0.0826], ["Si", 0.2509, 0.7461, 0.0834], ["Si", 0.5038, 0.0003, 0.0809], ["Si", 0.7462, 0.2504, 0.0799], ["Si", 0.5051, 0.4991, 0.0802], ["Si", 0.748, 0.748, 0.0813], ["Si", 0.1284, 0.3753, 0.0405], ["Si", 0.3756, 0.1294, 0.042], ["Si", 0.1281, 0.8737, 0.0446], ["Si", 0.3745, 0.6255, 0.0415], ["Si", 0.6276, 0.3773, 0.035], ["Si", 0.8762, 0.1232, 0.0407], ["Si", 0.6255, 0.8726, 0.0382], ["Si", 0.8795, 0.6217, 0.043], ["Si", 0.985, 0.266, 0.0019], ["Si", 0.265, 0.9842, 0.0052], ["Si", 0.9906, 0.7639, 0.005], ["Si", 0.2718, 0.4828, 0.0003], ["Si", 0.4701, 0.2713, 0.9983], ["Si", 0.7841, 0.9702, 0.001], ["Si", 0.4667, 0.7751, 0.0005], ["Si", 0.7894, 0.4808, 0.9986], ["O", 0.4904, 0.3379, 0.7915], ["O", 0.2187, 0.1985, 0.4519], ["O", 0.4988, 0.7007, 0.9587], ["O", 0.633, 0.3431, 0.5075], ["O", 0.4146, 0.6816, 0.5994], ["B", 0.0652, 0.5366, 0.7255], ["O", 0.7207, 0.1799, 0.5805], ["O", 0.2368, 0.7468, 0.9289], ["B", 0.0815, 0.0987, 0.6656], ["O", 0.0616, 0.1746, 0.6335], ["O", 0.7581, 0.7004, 0.4475], ["O", 0.1976, 0.9963, 0.5658], ["O", 0.6183, 0.6478, 0.9003], ["B", 0.734, 0.1537, 0.6209], ["B", 0.2536, 0.2092, 0.7021], ["B", 0.3698, 0.5878, 0.7436], ["O", 0.5144, 0.3092, 0.7079], ["B", 0.3392, 0.231, 0.539], ["O", 0.8903, 0.858, 0.7055], ["B", 0.2998, 0.7774, 0.8954], ["O", 0.7972, 0.9984, 0.8009], ["O", 0.5115, 0.9774, 0.4571], ["B", 0.1685, 0.6661, 0.9508], ["O", 0.27, 0.631, 0.7242], ["B", 0.5546, 0.1448, 0.9241], ["O", 0.2681, 0.733, 0.858], ["B", 0.1382, 0.1071, 0.4626], ["O", 0.3697, 0.8865, 0.9888], ["O", 0.8148, 0.2251, 0.5175], ["O", 0.7882, 0.3407, 0.883], ["O", 0.4795, 0.0985, 0.7625], ["B", 0.8884, 0.778, 0.6189], ["B", 0.9473, 0.633, 0.8613], ["O", 0.3842, 0.7339, 0.4934], ["O", 0.6723, 0.705, 0.5755], ["O", 0.3412, 0.5099, 0.7772], ["O", 0.1142, 0.3304, 0.79], ["O", 0.7849, 0.9294, 0.8908], ["B", 0.4478, 0.295, 0.6744], ["Al", 0.5391, 0.6235, 0.5751], ["O", 0.5944, 0.0482, 0.8214], ["B", 0.7267, 0.2316, 0.8766], ["O", 0.7659, 0.1593, 0.8464], ["O", 0.2527, 0.271, 0.7387], ["O", 0.5034, 0.7769, 0.6983], ["O", 0.1959, 0.6166, 0.4973], ["B", 0.0015, 0.9121, 0.6996], ["O", 0.0567, 0.704, 0.9653], ["B", 0.4882, 0.0473, 0.7992], ["B", 0.2056, 0.0588, 0.8816], ["B", 0.4136, 0.9812, 0.9016], ["O", 0.6659, 0.8215, 0.9408], ["O", 0.8809, 0.7674, 0.5784], ["Al", 0.7508, 0.4943, 0.6856], ["B", 0.5633, 0.8762, 0.6825], ["O", 0.3206, 0.0645, 0.8979], ["O", 0.1667, 0.7099, 0.4349], ["O", 0.8641, 0.7256, 0.8837], ["O", 0.0413, 0.2057, 0.9607], ["B", 0.2648, 0.7158, 0.5086], ["O", 0.0708, 0.6485, 0.8736], ["O", 0.846, 0.1691, 0.6389], ["O", 0.6831, 0.4226, 0.6444], ["O", 0.7229, 0.2296, 0.4538], ["O", 0.5035, 0.5704, 0.5247], ["O", 0.1583, 0.1301, 0.6961], ["B", 0.1142, 0.1164, 0.9451], ["O", 0.8004, 0.8394, 0.6398], ["B", 0.3161, 0.7287, 0.6174], ["O", 0.109, 0.4219, 0.7236], ["O", 0.1427, 0.0481, 0.499], ["O", 0.0024, 0.9732, 0.7807], ["B", 0.4634, 0.0428, 0.5579], ["B", 0.1546, 0.3384, 0.7516], ["O", 0.3411, 0.2249, 0.6739], ["B", 0.5579, 0.6676, 0.7084], ["O", 0.7467, 0.0159, 0.9549], ["O", 0.0149, 0.9923, 0.6682], ["O", 0.4888, 0.5949, 0.7353], ["O", 0.0563, 0.5271, 0.4503], ["O", 0.8798, 0.3842, 0.4233], ["O", 0.8842, 0.5234, 0.8804], ["O", 0.0063, 0.5953, 0.7545], ["O", 0.9055, 0.3069, 0.7749], ["O", 0.0929, 0.6104, 0.6885], ["O", 0.4931, 0.5667, 0.4533], ["O", 0.5265, 0.0267, 0.9118], ["B", 0.9824, 0.6298, 0.6631], ["O", 0.6638, 0.6268, 0.6946], ["B", 0.7906, 0.8658, 0.6802], ["B", 0.8238, 0.2049, 0.5573], ["Al", 0.554, 0.2342, 0.7516], ["O", 0.109, 0.1, 0.904], ["O", 0.8835, 0.8851, 0.42], ["Al", 0.7689, 0.6057, 0.9094], ["O", 0.707, 0.2333, 0.7631], ["O", 0.6322, 0.2156, 0.9024], ["O", 0.5888, 0.7425, 0.4889], ["O", 0.2152, 0.5528, 0.9606], ["O", 0.1837, 0.0168, 0.8436], ["O", 0.3885, 0.0002, 0.8197], ["B", 0.9495, 0.1825, 0.6155], ["B", 0.2208, 0.6482, 0.6869], ["O", 0.0508, 0.0664, 0.4368], ["O", 0.475, 0.3489, 0.6381], ["O", 0.2228, 0.9408, 0.7782], ["O", 0.3968, 0.8578, 0.8973], ["B", 0.1391, 0.6154, 0.4604], ["O", 0.2203, 0.8028, 0.5331], ["B", 0.4177, 0.4226, 0.7848], ["O", 0.3694, 0.377, 0.9846], ["O", 0.3772, 0.3471, 0.5377], ["B", 0.0224, 0.6311, 0.7938], ["O", 0.9716, 0.3665, 0.8409], ["O", 0.885, 0.3689, 0.9872], ["B", 0.1852, 0.0825, 0.5359], ["O", 0.9386, 0.202, 0.5749], ["O", 0.5053, 0.1924, 0.9583], ["B", 0.5402, 0.0388, 0.6313], ["O", 0.9257, 0.6284, 0.8191], ["O", 0.0982, 0.8848, 0.7246], ["B", 0.7169, 0.0699, 0.8219], ["B", 0.7271, 0.9221, 0.9277], ["B", 0.7199, 0.2674, 0.4935], ["O", 0.2475, 0.8243, 0.6036], ["O", 0.7935, 0.7378, 0.5159], ["B", 0.4915, 0.6381, 0.488], ["Al", 0.5205, 0.4082, 0.5356], ["B", 0.5893, 0.723, 0.9311], ["O", 0.2759, 0.6779, 0.6536], ["O", 0.6421, 0.1043, 0.6433], ["O", 0.9899, 0.7258, 0.6379], ["O", 0.4995, 0.9452, 0.6555], ["O", 0.7831, 0.4066, 0.7268], ["O", 0.1372, 0.6683, 0.8059], ["B", 0.7765, 0.7373, 0.5573], ["O", 0.8953, 0.5511, 0.6703], ["O", 0.2178, 0.2013, 0.5435], ["B", 0.1583, 0.6831, 0.8467], ["O", 0.489, 0.9294, 0.5429], ["O", 0.5644, 0.4628, 0.586], ["O", 0.4206, 0.1332, 0.5333], ["B", 0.5778, 0.4095, 0.6249], ["O", 0.8898, 0.8663, 0.9897], ["B", 0.2661, 0.9868, 0.8136], ["B", 0.9118, 0.9543, 0.8079], ["B", 0.1075, 0.9317, 0.7628], ["B", 0.7946, 0.317, 0.7541], ["B", 0.2236, 0.8741, 0.5669], ["B", 0.9915, 0.3338, 0.8017], ["B", 0.8825, 0.402, 0.8664], ["Al", 0.4851, 0.8732, 0.495], ["O", 0.1875, 0.0424, 0.9677], ["O", 0.4785, 0.0691, 0.5977], ["O", 0.3543, 0.8633, 0.4171], ["O", 0.365, 0.3776, 0.4258], ["O", 0.6808, 0.8996, 0.6952], ["O", 0.9338, 0.8802, 0.8408], ["B", 0.8583, 0.8483, 0.8717], ["O", 0.7673, 0.5559, 0.9577], ["B", 0.7168, 0.7261, 0.4845]]}, "definitions": "The barrier for holes is the channel's valence edge less the insulator's, and that for electrons is the insulator's conduction edge less the channel's. By our own rule, the glass's valence edge passes over one filled level for every 20 anions, which in oxides usually puts it 0.2 to 0.7 eV under the highest, and with nitrogen can put it further. Its conduction edge passes over up to as many empty levels that are spread over fewer than ten atoms.", "run_times": ["r²SCAN and HSE06 on the channel's crystal in our DFT code (8 atoms): 26 s on 16 vCPUs (Intel Xeon).", "melt, quench and vibrations of the glass with PET-MAD, 6 runs (130 atoms): 1,109 to 1,446 s each on 4 vCPUs (Intel Xeon).", "r²SCAN relaxation of the glass in our DFT code, 6 runs (130 atoms): 233 to 2,054 s each on 16 vCPUs (AMD EPYC, Intel Xeon).", "levels of the glass in our DFT code, once with HSE06 and twice with dielectric-dependent PBE0, 6 runs (130 atoms): 219 to 491 s each on 16 vCPUs (AMD EPYC, Intel Xeon).", "melt and quench of the insulator on the channel with PET-MAD, 10 runs (249 atoms): 876 to 1,193 s each on 16 vCPUs (AMD EPYC, Intel Xeon).", "r²SCAN relaxation of the stack in our DFT code, 10 runs (249 atoms): 139 to 665 s each on 16 vCPUs (AMD EPYC, Intel Xeon)."]}